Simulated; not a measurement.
{"step": "cyclo[C(CH)CHCHCHCH]* → CHCHCHCHCCH*", "face": "HfN(100)", "about": "Part of a network of reactions for the thermal atomic layer deposition of HfN on itself. The slab was cut from the crystal at rev-vdW-DF2's lattice (a = 4.529 Å), and is 6.9 Å thick, with its lowest 50% of atoms held and Hf and N outermost. In rev-vdW-DF2 it had the lowest surface energy of 6 endings with the film's own formula, of 6 low-index faces that aren't polar, each in its smallest cell. In rev-vdW-DF2's tests of this slab with Cl, CO and an adatom, a finer k-mesh than the energies' moved an energy of adsorption by up to 0.02 eV (1.1%), a wider cell (where the site was the same) by 0.01 eV (0.6%), and more held layers by 0.07 eV (3.0%), where the percentages are of those energies' mean size. Its low work function can bring the program's warning of density in the vacuum, but 7.5 Å more vacuum moved the energies of NH₃, NH₂ and Br by at most 0.001 eV (0.1% of their binding). Vibrations are taken on a rigid slab, so by the reduced mass the stretch of a bond to one of its N, other than H's, can be a quarter or more too low.", "method": "Plane-wave PAW DFT in our DFT code. rev-vdW-DF2 made the structures and vibrations, from starts that learned potentials proposed, and r²SCAN+rVV10, optB88-vdW and RPBE are single points on those structures. optB88-vdW is close kin to rev-vdW-DF2, so their agreement shows little, and RPBE has no dispersion, so it binds large fragments too weakly. A star marks what is adsorbed. Each fragment is alone in its cell on a clean face, where a film that grows is crowded and rough. Energies are electronic, with no zero-point energy unless they say so. The slab is Hf40N40, with its lowest 40 atoms held, in a cell of 1.03 nm² by 25 Å, with a dipole correction. Its k-mesh is 2×2 shifted for structures and 3×3 for energies, which are extrapolated from a Gaussian smearing of 0.2 eV. Each energy had a search for lower electronic states. rev-vdW-DF2's also tested for a magnet, and the other methods have spin only where it found one. Wavenumbers are with the slab held still, so by the reduced mass the stretch of a bond to one of its atoms is too low, by up to about half where that atom is much the lighter. Reactants and products are each at their lowest found, and apart, from runs that aren't among those timed here. Atoms count as bonded within 1.22 times the sum of their covalent radii plus 0.1 Å, and hollows of different stacking aren't told apart.", "search": "The learned potential PET-MAD began 18 scans and 40 guesses with the bonds half made, and refined the lowest, which it also tried at 24 other places. Another learned potential climbed from 32 copies of the lowest tops. DFT tried 3 of the lowest paths, and a lower one may exist. Moves between sites and conformers are taken to be faster than the step. One calculator jumped between all these structures, which is the likely cause of any warning on its trajectory's energy.", "known_errors": ["Against 15 barriers of small molecules on Ru, Rh, Ir and NiAl, derived from measurements (three are those of functionals that match molecular beams, one of them RPBE), the mean absolute error was 0.41 eV (46% of the mean size) in rev-vdW-DF2, 0.50 (55%) in r²SCAN+rVV10, 0.35 (39%) in optB88-vdW and 0.16 (18%) in RPBE. On average rev-vdW-DF2 put the 7 from the gas 0.56 eV (77%) too low, the 5 splittings on the surface 0.29 eV (31%) too low and the 3 recombinations 0.28 eV (22%) too high. In rev-vdW-DF2, 29 differences between them of over 0.2 eV (0.87 on average) were 58% off, and 86% had the right sign. So rev-vdW-DF2 missed our pass mark (0.2 eV and 25%, with differences under 50% off and 85% right in sign). RPBE met it. Trends between faces are barely tested. No measured case had a halogen, a precursor or a large ligand, or was on Mo or a silicide.", "A random 162 steps were searched again on PET-MAD alone, about three times as hard and from another seed. In rev-vdW-DF2 its top was over 0.1 eV lower (about 14% of a typical barrier) in 24, and that much higher in 11. Only 10 of the lower ones were converged saddles that lead to the products, and those were at most 0.5 eV lower.", "As a test of the program alone, VASP made r²SCAN+rVV10 single points on the same structures for 1099 steps of smaller fragments without spin. Its barriers differed from our DFT code's by a mean 0.004 eV (0.6% of their mean size), and by at most 0.03."], "outcome": "The top is a saddle that was converged on DFT's forces, with a negative curvature along its mode. DFT relaxations from its two sides gave the structures before and after it. Those could stop at 0.05 eV/Å, so either may be a shelf and no true minimum.", "top_above_the_reactants_eV": {"rev-vdW-DF2": 1.45, "r²SCAN+rVV10": 1.51, "optB88-vdW": 1.42, "RPBE": 1.56, "range": "0.14 eV, 9% of their mean size (0.09 eV without RPBE)"}, "reaction_energy_eV": {"rev-vdW-DF2": 0.79, "r²SCAN+rVV10": 0.78, "optB88-vdW": 0.68, "RPBE": 0.76, "range": "0.11 eV, 15% of their mean size (0.11 eV without RPBE)", "signs": "agree"}, "rates": {"about": "By transition-state theory, at kT/h over the highest in free energy of the top and the two sides, with no tunnelling, diffusion or count of equivalent paths. Where two fragments meet, a constant is per site, and is to be multiplied by both coverages. The adsorbate's atoms vibrate harmonically on a rigid slab, with imaginary modes and those under 50 cm⁻¹ raised to that, which understates the entropy of what is loosely bound.", "°C": [200, 300, 400], "forward": {"rev-vdW-DF2_zero_point_change_to_the_top_eV": -0.13, "rev-vdW-DF2_prefactor_over_the_top_at_300_°C_per_s": "1.4e+13", "log10_rate_constant_per_s": {"rev-vdW-DF2": [-1.0, 1.5, 3.3], "r²SCAN+rVV10": [-1.7, 1.0, 2.9], "optB88-vdW": [-0.7, 1.8, 3.6], "RPBE": [-2.3, 0.5, 2.5], "range": [1.6, 1.3, 1.1], "range_without_RPBE": [1.0, 0.8, 0.7]}}, "backward": {"rev-vdW-DF2_zero_point_change_to_the_top_eV": -0.03, "rev-vdW-DF2_prefactor_over_the_top_at_300_°C_per_s": "3.8e+12", "log10_rate_constant_per_s": {"rev-vdW-DF2": [5.9, 7.1, 7.9], "r²SCAN+rVV10": [5.1, 6.4, 7.4], "optB88-vdW": [5.0, 6.3, 7.3], "RPBE": [4.3, 5.8, 6.8], "range": [1.6, 1.3, 1.1], "range_without_RPBE": [0.9, 0.8, 0.6]}}}, "in_rev-vdW-DF2": {"apart": {"cyclo[C(CH)CHCHCHCH]*": "C to 2 Hf; C to 1 Hf (×5)", "CHCHCHCHCCH*": "C to 1 Hf (×5); C to 2 Hf"}, "along_the_path": {"before": {"eV_against_the_top_on_the_structures_mesh": -1.4, "parting_C3–C10_Å": 1.45, "bonded": "C to 2 Hf; C to 1 Hf (×3)"}, "top": {"eV_against_the_top_on_the_structures_mesh": 0.0, "parting_C3–C10_Å": 2.25, "bonded": "C to 2 Hf (×2); C to 1 Hf (×2)"}, "after": {"eV_against_the_top_on_the_structures_mesh": -0.23, "parting_C3–C10_Å": 2.76, "bonded": "C to 2 Hf (×3); C to 1 Hf (×2)"}}, "at_the_top": {"bonds_to_the_slab_Å": {"C1–Hf(s)": [2.4, 2.44], "C3–Hf(s)": [2.37], "C4–Hf(s)": [2.52], "C10–Hf(s)": [2.39, 2.46]}, "own_bonds_Å": {"C1–C3": 1.38, "C3–C4": 1.4, "C4–C6": 1.45, "C6–C8": 1.42, "C8–C10": 1.42}, "bader_charge_e": -1.84, "bader_charges_e": {"C1": -0.52, "C3": -0.31, "C4": -0.2, "C6": -0.17, "C8": -0.13, "C10": -0.54}, "work_function_eV": {"clean": 2.87, "with_it": 3.33}, "d_band_centre_of_the_bonded_atoms_when_clean_eV": 1.44, "largest_move_of_a_slab_atom_Å": 0.32, "wavenumbers_cm-1": "248i 117 140 190 221 313 325 386 432 496 527 557 627 657 668 758 774 814 887 976 1011 1024 1080 1169 1253 1346 1378 1516 2884 2896 2975 3002 3072", "structure_Å": "C1 0.00 0.00 1.97; H2 0.87 0.33 2.57; C3 -1.10 0.80 2.20; C4 -2.49 0.87 2.40; H5 -2.98 0.03 2.90; C6 -3.14 2.17 2.45; H7 -4.13 2.24 2.90; C8 -2.24 3.27 2.45; H9 -2.52 4.18 3.00; C10 -0.92 3.03 1.99; H11 -0.11 3.57 2.51; Hf(s) 0.73 -1.33 0.12; Hf(s) -0.20 1.64 0.17; Hf(s) -3.19 0.58 -0.01; Hf(s) -1.21 4.50 0.03"}}, "run_times": ["a search for a fragment's poses with the learned potential PET-MAD (91 atoms): 470 s on 16 vCPUs (AMD EPYC).", "a search for a step's saddles with the learned potential PET-MAD (91 atoms): 1,094 s on 16 vCPUs (Intel Xeon).", "rev-vdW-DF2 search for a saddle and its ends in our DFT code, with the learned potential PET-MAD choosing the steps (91 atoms): 1,231 s on 16 vCPUs (AMD EPYC).", "rev-vdW-DF2 relaxation of a slab in our DFT code (80 atoms): 41 s on 16 vCPUs (AMD EPYC).", "rev-vdW-DF2 single point on a slab in our DFT code, with a search for lower electronic states, 3 runs (80 to 91 atoms): 50 to 1,470 s each on 16 vCPUs (AMD EPYC, Intel Xeon).", "r²SCAN+rVV10 single point on a slab in our DFT code, with a search for lower electronic states, 2 runs (80 to 91 atoms): 185 to 308 s each on 16 vCPUs (AMD EPYC, Intel Xeon).", "optB88-vdW single point on a slab in our DFT code, with a search for lower electronic states, 2 runs (80 to 91 atoms): 68 to 144 s each on 16 vCPUs (AMD EPYC, Intel Xeon).", "RPBE single point on a slab in our DFT code, with a search for lower electronic states, 2 runs (80 to 91 atoms): 60 to 125 s each on 16 vCPUs (AMD EPYC, Intel Xeon).", "searches for saddles and their ends with a learned potential, and not DFT (91 atoms): 23 s on one shared H100.", "rev-vdW-DF2 force constants of an adsorbate by finite differences in our DFT code, 2 runs (91 atoms): 1,153 to 1,225 s each on 16 vCPUs (AMD EPYC, Intel Xeon)."]}